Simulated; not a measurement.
{"formula": "Sr2Au4ZnIn3", "space_group": "P-4m2", "property": "electric field gradients and quadrupole couplings", "method": {"name": "r²SCAN", "program": "dft", "known_error": "In our tests on 74 crystals, 83 quadrupole couplings of various elements lay typically 10% from the measured ones, and within 25% four times in five, though small ones can be far off."}, "notes": ["Spin–orbit coupling is left out, which can move the gradients at and beside Au and In. In our tests it moved some heavy elements' by next to nothing, and Bi's in Bi₂Se₃ by over half."], "caution": "Some of these results are doubtful; see the notes after them.", "structure": {"cell": {"a": 4.744, "c": 10.806}, "sites": [["Sr", "2g", 0, 0.5, 0.2483], ["Au", "1a", 0, 0, 0], ["Au", "1b", 0.5, 0.5, 0], ["Au", "2g", 0, 0.5, 0.621], ["Zn", "1c", 0.5, 0.5, 0.5], ["In", "1d", 0, 0, 0.5], ["In", "2g", 0, 0.5, 0.8711]], "relaxed_in": "r²SCAN", "starting_structure": "a calculated one from the Alexandria database"}, "values": {"sites": null}, "ground_state": {"method": "r²SCAN", "program": "dft", "energy_above_hull_meV_per_atom": 42, "magnetic_order": "none"}, "notes_on_the_results": {"notes": ["The gradients are for atoms at rest. Vzz is the tensor's principal value of largest size, in 10²¹ V/m², and η its asymmetry. C_Q is the size of eQVzz/h, for ¹⁹⁷Au, which has spin 3/2 and Q = +547 mb (Stone, IAEA, INDC(NDS)-0833, 2021). A site's number counts its element's sites in the structure's order. None is given as a value, since a gradient at Au didn't settle.", "At Au1, Vzz = +2.16 along c and η = 0, so ¹⁹⁷Au has C_Q = 28.5 MHz and its NQR line at 14.3 MHz. A coarser mesh of k-points changes it by 22%.", "The gradient at Au2 didn't settle, since its Vzz of about +1.62 changes by 0.42 on a coarser mesh of k-points.", "At Au3, Vzz = +8.60 at right angles to c and η = 0.91, so ¹⁹⁷Au has C_Q = 114 MHz and its NQR line at 64.3 MHz.", "By Löwdin's projections, Au1's d orbitals hold 9.67 electrons, and dxy + dx²−y² − (dxz + dyz)/2 − dz² is 0.00, with z along the axis of Vzz; Au3's d orbitals hold 9.67 electrons, and dxy + dx²−y² − (dxz + dyz)/2 − dz² is −0.03, with z along the axis of Vzz. These counts move charge from anions to cations, so they compare only between sites with like neighbours, and to about 0.03 electron. A positive imbalance makes Vzz more positive, but uneven p orbitals, which aren't counted, often outweigh it.", "Vzz at other sites: Sr −0.56 (with η = 0.80, so of unsure sign), Zn +2.96, In1 −0.47, In2 −0.37. Vzz at In2 is unsure, since it changes much with the k-points.", "At another element's site that isn't called unsure, a coarser mesh of k-points may change the gradient by up to a quarter, or by 0.04 × 10²¹ V/m² where it is small."]}, "run_times": {"this_property": ["r²SCAN single point with electric field gradients, 2 runs (10 atoms, 800 eV cutoff): 52 s (768 k-points) and 1.7 min (1,620 k-points) on 16 vCPUs (AMD EPYC).", "r²SCAN single point (10 atoms, 384 k-points): 50 s on 4 vCPUs (AMD EPYC).", "Together these used 44 vCPU-minutes."]}}